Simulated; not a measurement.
{"formula": "BaSr3F8", "space_group": "Pm-3m", "property": "point defect", "of": {"defect": "interstitial Sr"}, "method": {"name": "r²SCAN supercell at one k-point, searched from several starting structures in PBEsol, relaxed in VASP, given its energies by single points in our DFT code, corrected for its size, and set against HSE06's band edges", "program": "VASP 6.6.1 for the supercells' structures, with our DFT code for their energies, our DFT code for the band edges and the permittivity, and pydefect 0.10.1 for the correction", "known_error": "This sort of defect wasn't checked systematically, but donors' levels deeper than 0.1 eV were 0.4 eV from measured ones on average, and anion vacancies' 0.6 eV; formation energies were 0.5 eV off for Schottky and Frenkel pairs, nearly all in halides, and a like calculation of neutral oxygen vacancies was 0.8 eV off. All those tests but the oxygen vacancies' had VASP's energies for the supercells, and not our DFT code's. The cells weren't relaxed again in our DFT code, which would usually change the energies only slightly."}, "notes": ["Charges from +2 to −2 were calculated, in a supercell of 48 atoms whose images lie 10.2 Å apart. There, at one mean-value k-point, away from Γ, VASP relaxed twelve defect structures with PBEsol, and then, with r²SCAN, the best at each charge that the defect held. A relaxation stops, often at its first step in the second functional, once it is predicted to gain under 4 meV more in the first or 8 meV in the second, and that gain is counted. One that runs out of steps may have up to 50 meV left. The size correction (after Kumagai and Oba) uses a static permittivity of 7.0.", "The remaining notes are on the crystal's structure and ground state.", "The gap of a halide in r²SCAN is typically 25 to 35% too narrow, by our tests."], "caution": "Some of these results are doubtful; see the notes after them.", "values": {"host_band_gap_eV": 8.62, "stable_charges": null, "transition_levels": [{"charges": "+2/+1", "above_valence_band_eV": null, "below_conduction_band_eV": null}, {"charges": "+1/0", "above_valence_band_eV": null, "below_conduction_band_eV": null}], "formation_energy_with_fermi_level_at_valence_band_top_eV": {"+2": -11.33, "+1": null, "0": 4.23}, "formation_energy_with_fermi_level_in_mid_gap_eV": -2.71, "growth_for_these_energies": {"favours_the_defect": "most", "chemical_potentials_from_elements_at_0_K_eV": {"Sr": -0.17}, "in_equilibrium_with": ["the phases into which the crystal would decompose, in its place", "elemental Ba", "solid BaF₂ from the Materials Project", "solid SrF₂ from the Materials Project"]}, "opposite_growth": {"chemical_potentials_from_elements_at_0_K_eV": {"Sr": -10.54}, "in_equilibrium_with": ["the phases into which the crystal would decompose, in its place", "F₂ gas at 1000 K and 1 bar", "solid SrF₂ from the Materials Project"], "adds_to_formation_energy_eV": 10.37}, "unpaired_electrons": {"+2": 0, "+1": 1, "0": 2}}, "structure": {"cell": {"a": 5.894}, "sites": [["Ba", "1a", 0, 0, 0], ["Sr", "3c", 0, 0.5, 0.5], ["F", "8g", 0.2574, 0.2574, 0.2574]], "relaxed_in": "r²SCAN", "starting_structure": "a calculated one from the Alexandria database"}, "ground_state": {"method": "r²SCAN", "program": "our DFT code", "energy_above_hull_meV_per_atom": 14, "magnetic_order": "none"}, "notes_on_the_results": {"notes": ["Aligned by the mean electrostatic potential, HSE06's valence-band top lies 1.02 eV below r²SCAN's, and its conduction-band bottom 0.39 eV above r²SCAN's, whose gap is 7.22 eV with the supercell's settings. Unless it is said below, a deep level stays put while those edges move, so its depth changes by that edge's shift.", "The formation energies and levels are from single points in our DFT code with r²SCAN, at the same k-point, on the structures that VASP relaxed: the perfect cell's and the defect's at charges of +2, +1, 0, −1 and −2, and also as the trapped electron distorts it. The elements' energies are our DFT code's too, as the chemical potentials are. The structures, the spins, the orbitals that decide which states count and the relaxation that follows a capture are VASP's. So are r²SCAN's own gap and band edges above.", "The charges' crossing (+2/0) lies 7.78 eV above the valence-band top.", "At a charge of +2, it has 8 F at 2.42 Å. At a charge of 0, with two unpaired electrons and 60% of the atoms' spin on four Ba and three Sr, it has 8 F at 2.48 Å. At a charge of −1, with one unpaired electron and 48% of the atoms' spin on two Ba and three Sr, it has 8 F at 2.48 Å. At a charge of +1 the defect has the localised electron. 42% of its orbital is on one Sr, with 25% in all on two more Sr nearby. The first Sr's 8 bonds to F, of 2.42 Å, lengthen by 0.03 Å. Farther out, two Sr at 3.23 Å move most, by 0.07 Å inwards.", "These energies put the crystal 14 meV per atom above its competing phases of other formulas, which is within the functional's error, so it is taken as level with them, which narrows the chemical potentials' range or fixes them. From its element at 0 K, whatever else that would form, it costs 0.17 eV less.", "The following capture's numbers are only for information, and aren't settled, since the energy of one of its two charges isn't. At a charge of +1 the defect can capture a hole from the valence-band top, which frees 7.43 eV. The atoms then move, by 1.3 amu^½ Å in mass-weighted distance, and give 0.76 eV to phonons, so the emission peaks at 6.68 eV. Of that relaxation, 0.57 eV is the correction for the cell's size, mostly for the ions' polarisation beyond it. The motion and its forces are only those within the cell. By the forces that set off that motion, the phonons' mean energy is 43 meV, and so the Huang–Rhys factor is 18. That makes the band 0.42 eV wide at half its height in the cold, and 0.51 eV at 300 K. The two states' parabolas cross 14.7 eV up, which is the classical barrier to capture without light. Any error in HSE06's gap passes into these energies.", "At a charge of −1 the defect has more electrons than its kind usually holds. The extra electrons may be trapped on the host's atoms beside it, and no run shows whether they would be lower if trapped far away.", "At a charge of +1 the electron is loosely trapped. In our tests such ones came out up to 1.1 eV deeper than in HSE06, so that charge's energy and levels aren't settled. A charge more negative than 0 would be unusual for this defect, and isn't counted. Whether a charge more negative than 0 is stable isn't known, since that turns on an energy that this method can't give.", "These numbers aren't settled, and are only for information. The charges that came out stable are +2, +1, 0 and −1. With the Fermi level at the valence-band top, the formation energy came out at −3.90 eV at a charge of +1 and 12.70 eV at −1. A localised carrier's energy is from an orbital of the distorted cell without it, and moves with its band edge from r²SCAN to HSE06. Counted from the valence-band top, the runs put the level (+2/+1) at 7.43 eV, the level (+1/0) at 8.12 eV and the level (0/−1) at 8.47 eV.", "F₂ is taken as no richer than at 1000 K and 1 bar, and all else is at 0 K. With the Fermi level less than 5.67 eV above the valence-band top its energy is below zero, so it would form until it had pushed the Fermi level back.", "The size correction reaches 1.8 eV, so the energy at a charge of +2 is less sure. Each charge's spin was chosen at a k-point that splits degenerate levels, and in PBEsol unless another came close there, so a higher one may be the true one. Only its likeliest places were calculated, so a lower one may have been missed. Only the nearest neighbours are listed, so longer bonds may be left out. HSE06 often makes so wide a gap too narrow, by a few tenths of an eV or, in the widest, by over 2 eV, so levels may lie further from one edge or both than is given, and one just inside the true gap may be missed. The edges' error also passes into the formation energies of charged states, and of those with a shallow or localised carrier."]}, "run_times": {"this_property": ["Our DFT code, r²SCAN single point (12 atoms, 54 k-points): 6 s on 4 vCPUs (AMD EPYC).", "Our DFT code, HSE06 single point (12 atoms, 32 k-points): 12 s on 16 vCPUs (AMD EPYC).", "Our DFT code, r²SCAN single point with band energies (12 atoms, 5×5×5 k-mesh, bands at 4 k-points): 7 s on 4 vCPUs (AMD EPYC).", "Our DFT code, r²SCAN DFPT Γ-point phonons, permittivity and Born charges with their ground state (12 atoms, 54 k-points, further k-points of its own for the field's response): 15 s on 16 vCPUs (AMD EPYC).", "pydefect, finite-size charge corrections, 19 runs: 2 to 4 s each on 4 vCPUs (AMD EPYC), summing to 51 s.", "Our DFT code, r²SCAN single point, 7 runs (1 k-point): from 12 s (49 atoms, charged cell) to 38 s (49 atoms, spin-polarised, charged cell) on 4 vCPUs (Intel Xeon), summing to 2.8 min.", "Our DFT code, r²SCAN single point with band energies (12 atoms, 5×5×5 k-mesh, bands at 14 k-points): 26 s on 4 vCPUs (Intel Xeon).", "Its runs, timed or not, include those on the perfect crystal, and any on an element, but not those behind its hull of competing phases."]}}